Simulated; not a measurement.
{"formula": "Pd5Te7", "space_group": "C2/m", "property": "plasma frequency and Fermi velocity", "method": {"name": "r²SCAN", "program": "The DFT code and BoltzTraP2 26.3.1", "known_error": "In our tests on 28 metals, its plasma frequencies missed the measured ones by 13% in the median and were mostly too high, most of all in the magnets Fe and FeSn, at 1.7 and 2.6 times the measured."}, "notes": ["BoltzTraP2 interpolated the bands from 4233 irreducible k-points. The sums over the Fermi surface are at 300 K, without spin–orbit coupling. The plasma frequency is Drude's, unscreened. All electrons are taken to have one mean free path λ, which isn't calculated. Correlations that make electrons heavier are left out."], "values": {"plasma_frequency_eV": 3.28, "rms_fermi_velocity_1e5_m_per_s": 4.39, "resistivity_times_mean_free_path_1e-16_ohm_m2": 22.0, "lowest_plasma_frequency_eV": 2.76, "highest_plasma_frequency_eV": 3.58, "resistivity_times_mean_free_path_along_best_axis_1e-16_ohm_m2": 19.4, "resistivity_times_mean_free_path_along_worst_axis_1e-16_ohm_m2": 29.1}, "structure": {"cell": {"a": 13.587, "b": 4.015, "c": 11.571, "beta": 112.05}, "sites": [["Pd", "2a", 0, 0, 0], ["Pd", "4i", 0.1094, 0, 0.4251], ["Pd", "4i", 0.3156, 0, 0.1548], ["Te", "2d", 0, 0.5, 0.5], ["Te", "4i", 0.0477, 0, 0.7971], ["Te", "4i", 0.2871, 0, 0.6367], ["Te", "4i", 0.3314, 0, 0.9133]], "relaxed_in": "r²SCAN", "starting_structure": "a calculated one from the Alexandria database"}, "ground_state": {"method": "r²SCAN", "program": "dft", "energy_above_hull_meV_per_atom": 103, "magnetic_order": "none"}, "notes_on_the_results": {"notes": ["The plasma frequency is 3.58 eV along b, 3.44 along c and 2.76 normal to the bc plane, with a root mean square of 3.28. On their own k-mesh, these sums have 0.52 states per eV and atom at the Fermi level.", "The resistivity times λ is 19.4 × 10⁻¹⁶ Ω m² at 6° from c, 19.8 along b and 29.1 at 6° from the normal to the bc plane, with a harmonic mean of 22.0."]}, "run_times": {"this_property": ["r²SCAN single point with band energies, 14 runs (12 atoms, 180 k-points): from 15 s (bands at 82 k-points) to 47 s (bands at 846 k-points) on 16 vCPUs (AMD EPYC), summing to 9.0 min.", "BoltzTraP2, band interpolation and Boltzmann transport, 4 runs (12 atoms): from 3 s (7 bands, 82 irreducible k-points) to 11 s (8 bands, 1,556 irreducible k-points) on 4 vCPUs (Intel Xeon), summing to 26 s.", "BoltzTraP2, band interpolation and Boltzmann transport (12 atoms, 8 bands, 4,233 irreducible k-points): 41 s on 32 vCPUs (AMD EPYC).", "Together these used 2.8 vCPU-hours."]}}